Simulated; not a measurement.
{"formula": "BaBAsO5", "space_group": "P3_121", "property": "refractive index and optical absorption", "method": {"name": "r²SCAN by independent particles, moved to HSE06's gap, without excitons, local fields, phonons or spin–orbit coupling", "program": "dft", "known_error": "In our tests on 54 crystals with direct gaps over 1.2 eV, it missed the refractive index measured below the gap by 3% on average, while Abbe numbers were about a quarter too high, and absorption near the edge was often only half the measured."}, "notes": ["The remaining notes are on the crystal's structure and ground state.", "The gap in r²SCAN is typically 20 to 30% too narrow, by our tests."], "values": {"refractive_index_at_long_wavelengths": 1.7, "electronic_permittivity": 2.89, "refractive_index_at_589_nm": 1.72, "refractive_index_at_589_nm_by_polarisation": {"across c": 1.71, "along c": 1.73}, "birefringence_at_long_wavelengths": 0.025, "birefringence_at_589_nm": 0.026, "abbe_number": 63, "onset_of_direct_absorption_at_1_per_μm_eV": 6.56, "onset_above_band_gap_eV": 0.74, "onset_of_direct_absorption_at_10_per_μm_eV": 7.3, "direct_absorption_at_589_nm_per_μm": 0, "efficiency_of_an_ideal_solar_cell_0.5_μm_thick_by_direct_absorption_percent": 0.0}, "structure": {"cell": {"a": 7.32, "c": 7.122}, "sites": [["Ba", "3a", 0.3905, 0, "1/3"], ["B", "3a", 0.9037, 0, "1/3"], ["As", "3b", 0.3951, 0, "5/6"], ["O", "3b", 0.9715, 0, "5/6"], ["O", "6c", 0.1438, 0.3225, 0.023], ["O", "6c", 0.1508, 0.5845, 0.3151]], "relaxed_in": "r²SCAN", "starting_structure": "a measured one from the Crystallography Open Database"}, "ground_state": {"method": "r²SCAN", "program": "dft", "energy_above_hull_meV_per_atom": 0, "magnetic_order": "none"}, "notes_on_the_results": {"notes": ["Every transition is moved up by 1.24 eV, which makes the least direct gap 5.82 eV, as in HSE06. That is also its band gap.", "The transition across r²SCAN's least direct gap, at Γ, is weak: its Kane energy 2|p|²/m is 0.01 eV, as a mean over polarisations (0.00 across c and 0.04 along c). The first transition at that point whose mean Kane energy is 1 eV or more lies 0.72 eV higher.", "Direct absorption that is under 1 per μm, but can still matter in a thick piece, begins at the least direct gap of 5.82 eV.", "Some polarisation reaches 1 per μm at 6.47 eV, and at 6.58 eV all of them do, a spread of 0.11 eV. By axis, it is first reached at 6.58 eV across c and 6.47 eV along c.", "Up to 13 eV, the mean ε₂, smoothed, has a peak of 4.1 at 11.4 eV.", "The onsets share the error of HSE06's gap. In our tests on crystals other than halides to which it gave 4 to 6 eV, HSE06 missed 14 measured band gaps by 0.4 eV on average, nearly always too narrow, and 28 edges of absorption by as much, either way.", "The remaining notes are on the crystal's structure and ground state.", "The crystal's relaxation began in space group P3_1 with 24 atoms in the primitive cell, and ended within 0.03 Å of the higher symmetry of space group P3_121."]}, "run_times": {"this_property": ["HSE06 single point with band energies (24 atoms, 18 k-points, bands at 2 k-points): 45 s on 16 vCPUs (AMD EPYC).", "r²SCAN single point with independent-particle optics, 2 runs (24 atoms, 4×4×4 k-mesh): 31 s (1 k-point for the optics, 61 empty bands) and 16 min (87 empty bands) on 4 vCPUs (AMD EPYC).", "Together these used 78 vCPU-minutes."]}}